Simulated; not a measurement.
{"formula": "Ba5Nb4O15", "space_group": "P-3m1", "property": "the electronic and static permittivities, Born charges and optical vibrations at Γ", "method": {"name": "the dielectric response, starting from the crystal as relaxed in revPBE+D3", "program": "our DFT code", "run_in": "revPBE+D3", "as_run": ["Our DFT code calculated the response to a field and the vibrations at Γ by perturbation theory in revPBE+D3, for the relaxed crystal."], "by_quantity": ["birefringence: revPBE+D3, of the electrons alone, at long wavelengths; in size", "refractive index: revPBE+D3, of the electrons alone, at long wavelengths"], "in_general": "Perturbation theory gives the electronic permittivity and, except in most magnets, the Born charges. Where it can't take the ground state's functional, another stands in. Harmonic vibrations give the ions' part. Against measurements, r²SCAN's electronic permittivity was typically 5% off (HSE06's 2%), at worst 31% high or 66% low, and the top frequency 3%. Across 120 crystals, r²SCAN's static permittivity was typically 4% off below 20, and 21% above. Our DFT code gives the electrons' response and force constants. A repeat uses VASP. Our own scripts take slopes where runs give only forces or Berry phases, impose symmetry and sum rules, find the modes, and apply Gonze and Lee's formulas."}, "notes": ["Our DFT code calculated the response to a field and the vibrations at Γ by perturbation theory in revPBE+D3, for the relaxed crystal."], "structure": {"cell": {"a": 5.811, "c": 11.811}, "sites": [["Ba", "1a", 0, 0, 0], ["Ba", "2d", "1/3", "2/3", 0.2086], ["Ba", "2d", "1/3", "2/3", 0.5716], ["Nb", "2c", 0, 0, 0.3179], ["Nb", "2d", "1/3", "2/3", 0.8947], ["O", "3e", 0.5, 0, 0], ["O", "6i", 0.1642, 0.8358, 0.3883], ["O", "6i", 0.1692, 0.8308, 0.8076]], "relaxed_in": "revPBE+D3", "starting_structure": "a measured one from the Crystallography Open Database"}, "values": {"electronic_permittivity": 5.01, "static_permittivity": 83.0, "refractive_index": 2.238, "birefringence": 0.142, "lowest_optical_vibration_at_Γ_in_cm⁻¹": 63, "highest_vibration_at_Γ_without_the_longitudinal_shift_in_cm⁻¹": 829, "highest_vibration_at_Γ_with_the_longitudinal_shift_in_cm⁻¹": 835}, "notes_on_the_results": {"notes": ["Electronic permittivity ε∞, with the ions held: 5.22 in the plane of a and b and 4.59 along c, with a mean of 5.01. Well below the gap and above the vibrations, the mean gives a refractive index of 2.238, and the birefringence is 0.142, with the lower index for a field along c.", "Born charges in e, as means over directions, with their range over an element's sites: Ba +2.66 to +3.21, Nb +5.76 to +7.28, O −3.05 to −2.43.", "Static permittivity, with the ions free and the cell held: 112 in the plane of a and b and 24.0 along c, with a mean of 83.0. Of the 78.0 that the ions add to the mean, 37.1 comes from the vibration at 101 cm⁻¹ (kinetic energy 66% O and 30% Ba) and 23.8 from that at 63 cm⁻¹ (69% Ba and 22% O). The polar vibrations' mean frequency, weighted by what each adds and taken over inverse squares, is 86 cm⁻¹.", "Optical vibrations at Γ, without the longitudinal shift, run from 63 to 829 cm⁻¹, and number 69. The lowest one's kinetic energy is 69% Ba and 22% O, and the highest one's 96% O. With the field that a long polar wave brings, the highest frequency in any direction is 835 cm⁻¹."]}, "run_times": {"this_calculation": ["Our DFT code, revPBE+D3 DFPT Γ-point phonons, permittivity and Born charges with their ground state (24 atoms, 75 k-points, 144-point k-mesh for the field's response in a reduced basis): 10 min on 16 vCPUs (AMD EPYC)."]}}